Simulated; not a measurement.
{"material": "amorphous SiO₂/largely crystalline HfO₂ with an oxide layer of 75% Nb and 25% Be", "family": "dipole layers between amorphous silica and largely crystalline hafnia", "design": {"dopant": "Nb", "codopant": "Be", "share": 25}, "added_cations_1e14_per_cm2": {"Be": 1.81, "Nb": 5.44}, "method": "Learned potentials made this structure. NEP89 quenched the two films, and PET-MAD relaxed them, and then, with every mass set to 25 u, melted the middle of the stack at 5000 K, held it at 3200 K for 4.5 ps, cooled it to 1400 K in 9 ps and then to 100 K, and relaxed it. r²SCAN at 500 eV (PAW, Γ point, dipole correction) then relaxed it for up to 12 steps, towards 0.12 eV/Å. Atoms tagged 0 stayed where the potentials put them, and those tagged 2 moved as one body. The undoped stacks' and crystalline oxides' values were calculated beforehand in the DFT code, with the same PAW files. A threshold shift is the vacuum step of a blank, which is the same stack with a layer of HfO₂, less this stack's.", "check_against_measurements": "This method missed its check: for six elements, differences between mean shifts were 0.32 V off, where 0.25 was allowed and predicting no change gives 0.44. That supports a large change's direction, and not its size. The other quantities are unchecked. No measured shift was compared for Be. No measured shift was compared for Nb.", "limits": "There is no silicon channel, gate metal or fixed charge, and the layer was put at the interface by hand. The potentials have no explicit long-range electrostatics. PET-MAD's energies favour large dipoles more than r²SCAN's do, so it probably exaggerates differences between layers. The slab's free faces can set its gap. The melt's height is fixed by an assumed volume for each oxide, which the added thickness mostly repeats.", "note": "This is one small glass. Its step scatters from glass to glass by 0.6 to 1.2 V, depending on the layer, so only the mean of many is a prediction. A state's shares are as the DFT code divides it among the atoms, and another division would give other shares.", "zero_of_the_shifts": "The blank only adds HfO₂ to HfO₂, which should shift nothing, yet its vacuum step lies 0.26 ± 0.05 V from that of the stack with no layer, for an unknown cause. So the zero of these shifts is unsure by about that much, and those from the blank were mostly more negative than the measured ones. This layer's mean shift is negative from the blank and positive from the stack with no layer, so the calculation doesn't show which way it moves a threshold.", "threshold_shift_of_all_cells_V": {"mean": -0.161, "standard_error": 0.064, "cells": 128, "mean_from_the_stack_with_no_layer": 0.104}, "r2SCAN": {"vacuum_step_hafnia_less_silica_eV": -1.911, "slab_gap_eV": 3.48, "highest_filled_state_shares": {"O": 0.95, "Si": 0.01, "Hf": 0.02, "Nb": 0.02, "Be": 0.0}, "lowest_empty_state_shares": {"O": 0.32, "Si": 0.01, "Hf": 0.02, "Nb": 0.64, "Be": 0.0}, "threshold_shift_V": 0.494, "largest_force_left_eV_per_angstrom": 0.054, "dopants": {"Be": {"effective_coordination_number": 2.87, "oxygen_bond_angstrom": 1.549, "share_of_its_oxygens_on_Si": 0.6, "share_of_its_oxygens_on_Hf": 0.2}, "Nb": {"effective_coordination_number": 4.92, "oxygen_bond_angstrom": 1.941, "share_of_its_oxygens_on_Si": 0.42, "share_of_its_oxygens_on_Hf": 0.46}}, "Si_O_Si_bridges": 40, "oxygens_on_one_Si": 16, "O_O_bonds": 0}, "structure_from_the_learned_potentials": {"cell_angstrom": [10.5, 10.5, 29.0], "elements": "O O O O O O Si O O O O O Si Si O O Si O O Si O O Si Si O O O Si O Si Si O O O O O Si O O O Si O O Si Si Si O Si Si Si Si Si O O Si Si O O O O O Si O O Si O O O O O O O Hf O Hf Hf O Hf Hf Hf O Hf O O O O O O O Hf Hf O Hf Hf O O O O Hf O O O Hf O O O O Hf O O O O O Hf O O O Hf Hf Hf O Hf O O O Hf Hf O O O O O O O O O O Hf Hf O O O Hf O O O Nb Nb O Nb O O O O O O Be O Nb Nb O Nb O O O Be O O O", "tags": "1101110100001111010000111111010101100110101000101111100111111001100000012111212122221221212121112122112121121112211121111222212211221222212111221111111111111111111111111", "positions_angstrom": [[9.218, 3.803, 11.108], [4.189, 0.929, 10.604], [5.738, 10.232, 6.114], [5.55, 4.534, 13.166], [1.879, 6.222, 16.47], [5.042, 1.962, 12.899], [6.43, 6.566, 7.342], [0.146, 5.858, 11.751], [1.25, 0.537, 7.227], [0.655, 1.933, 5.106], [3.642, 8.702, 6.552], [6.142, 5.999, 8.864], [6.209, 3.094, 12.852], [5.159, 6.831, 9.833], [10.066, 1.313, 8.877], [5.022, 7.763, 12.877], [0.728, 7.141, 7.743], [2.211, 1.805, 9.29], [9.621, 7.134, 5.196], [8.644, 1.46, 8.081], [10.139, 5.967, 7.5], [3.02, 0.403, 5.434], [9.503, 5.726, 17.438], [9.857, 0.386, 11.604], [0.8, 6.987, 14.071], [8.623, 1.215, 10.989], [7.449, 6.911, 15.255], [9.777, 4.644, 12.396], [0.461, 9.756, 5.001], [6.163, 8.555, 12.03], [0.999, 1.764, 8.264], [4.601, 5.91, 11.006], [2.16, 6.698, 7.091], [0.915, 7.545, 9.3], [6.767, 3.084, 11.345], [4.944, 6.432, 6.628], [1.363, 0.512, 5.61], [7.86, 2.578, 8.993], [9.188, 10.324, 12.943], [7.773, 0.113, 7.855], [3.229, 0.524, 9.389], [8.379, 9.39, 5.684], [10.271, 1.597, 14.707], [7.14, 9.61, 6.742], [4.124, 10.233, 6.491], [3.674, 7.267, 7.263], [2.278, 1.886, 14.067], [10.28, 2.947, 6.091], [1.252, 6.693, 12.582], [8.112, 9.546, 13.847], [1.219, 8.738, 10.356], [8.144, 2.707, 10.593], [0.353, 3.703, 13.229], [0.056, 8.493, 7.148], [9.87, 8.713, 5.695], [4.705, 0.61, 12.087], [10.43, 9.687, 10.676], [1.675, 8.01, 11.728], [2.58, 5.717, 12.692], [8.679, 5.22, 13.399], [0.562, 1.352, 12.11], [9.252, 5.818, 6.144], [8.962, 2.128, 6.629], [6.076, 7.994, 10.517], [0.776, 2.18, 13.504], [9.746, 4.379, 5.5], [3.961, 7.389, 8.858], [6.796, 8.162, 7.405], [7.65, 5.815, 6.55], [4.055, 0.388, 7.985], [0.745, 3.134, 7.407], [2.405, 9.686, 9.766], [5.038, 6.635, 22.469], [4.671, 0.614, 15.917], [4.776, 0.209, 18.021], [6.887, 5.794, 19.685], [5.037, 2.751, 23.942], [6.736, 9.063, 20.172], [3.287, 4.047, 23.572], [1.502, 0.375, 18.433], [1.538, 2.752, 23.944], [6.788, 9.298, 23.57], [10.288, 0.268, 22.184], [6.787, 2.798, 21.988], [8.785, 9.426, 19.81], [5.04, 8.004, 23.94], [5.037, 10.444, 23.994], [1.297, 9.324, 19.826], [3.285, 2.797, 21.987], [1.692, 5.584, 18.55], [3.287, 9.298, 23.57], [5.373, 6.036, 17.092], [6.785, 4.048, 23.572], [10.049, 3.132, 19.793], [4.815, 9.526, 19.928], [1.612, 1.538, 20.294], [3.287, 0.27, 22.18], [8.186, 4.028, 19.79], [8.535, 6.634, 22.47], [10.291, 8.048, 21.983], [10.379, 9.889, 17.392], [8.545, 1.587, 20.263], [10.288, 9.295, 23.571], [3.086, 9.552, 18.15], [3.288, 5.52, 22.183], [7.923, 5.845, 17.74], [4.923, 1.804, 20.403], [1.537, 6.634, 22.468], [6.719, 0.296, 18.988], [9.165, 9.11, 15.023], [3.162, 4.159, 18.147], [8.538, 8.003, 23.941], [8.537, 10.444, 23.999], [6.71, 2.456, 19.726], [3.258, 1.531, 18.347], [10.288, 1.679, 18.424], [10.288, 2.795, 21.99], [8.705, 0.286, 18.208], [10.221, 8.021, 19.898], [3.102, 2.846, 19.872], [5.203, 8.599, 16.884], [5.038, 1.384, 22.469], [3.288, 8.047, 21.985], [1.537, 5.193, 23.995], [5.037, 5.194, 23.996], [4.982, 4.099, 17.304], [1.537, 1.384, 22.471], [8.539, 2.753, 23.944], [7.83, 9.161, 17.158], [5.654, 4.213, 19.299], [8.534, 5.193, 23.998], [6.786, 5.52, 22.182], [1.534, 6.807, 20.294], [6.791, 8.048, 21.984], [1.537, 8.002, 23.939], [6.79, 0.272, 22.182], [1.538, 10.443, 23.997], [3.182, 8.292, 19.817], [10.286, 4.048, 23.574], [5.158, 6.733, 20.46], [10.378, 6.918, 18.2], [8.609, 6.724, 20.438], [8.539, 1.385, 22.473], [10.285, 5.52, 22.184], [10.327, 4.472, 18.08], [3.236, 6.953, 18.363], [6.87, 7.625, 16.847], [4.39, 5.982, 12.939], [7.275, 2.588, 13.989], [3.662, 7.281, 16.35], [1.778, 0.581, 16.341], [6.782, 7.662, 18.874], [8.002, 1.418, 16.616], [1.28, 9.84, 14.204], [3.699, 10.325, 13.082], [7.53, 8.374, 12.879], [8.59, 6.012, 14.675], [5.982, 10.15, 11.907], [6.526, 1.644, 15.492], [0.048, 10.375, 15.403], [6.948, 10.461, 14.525], [3.013, 0.209, 14.813], [5.843, 2.208, 17.802], [4.102, 6.248, 14.88], [5.394, 3.222, 15.587], [0.744, 6.335, 15.401], [9.773, 5.841, 15.837], [1.432, 4.099, 20.002], [3.13, 8.776, 15.447]]}, "structure_after_r2SCAN": {"cell_angstrom": [10.5, 10.5, 29.0], "elements": "O O O O O O Si O O O O O Si Si O O Si O O Si O O Si Si O O O Si O Si Si O O O O O Si O O O Si O O Si Si Si O Si Si Si Si Si O O Si Si O O O O O Si O O Si O O O O O O O Hf O Hf Hf O Hf Hf Hf O Hf O O O O O O O Hf Hf O Hf Hf O O O O Hf O O O Hf O O O O Hf O O O O O Hf O O O Hf Hf Hf O Hf O O O Hf Hf O O O O O O O O O O Hf Hf O O O Hf O O O Nb Nb O Nb O O O O O O Be O Nb Nb O Nb O O O Be O O O", "tags": "1101110100001111010000111111010101100110101000101111100111111001100000012111212122221221212121112122112121121112211121111222212211221222212111221111111111111111111111111", "positions_angstrom": [[9.238, 3.569, 11.16], [4.179, 0.828, 10.611], [5.738, 10.232, 6.114], [5.506, 4.374, 13.201], [1.669, 5.839, 16.444], [4.941, 1.813, 12.946], [6.43, 6.566, 7.342], [0.1, 5.673, 11.759], [1.25, 0.537, 7.227], [0.655, 1.933, 5.106], [3.642, 8.702, 6.552], [6.142, 5.999, 8.864], [6.148, 2.91, 12.944], [5.122, 6.773, 9.831], [10.067, 1.308, 8.876], [4.969, 7.607, 12.915], [0.728, 7.141, 7.743], [2.206, 1.764, 9.3], [9.621, 7.134, 5.196], [8.644, 1.46, 8.081], [10.139, 5.967, 7.5], [3.02, 0.403, 5.434], [9.279, 5.333, 17.398], [9.782, 0.244, 11.698], [0.699, 6.751, 14.083], [8.568, 1.011, 10.979], [7.229, 6.555, 15.227], [9.74, 4.462, 12.425], [0.461, 9.756, 5.001], [6.087, 8.428, 12.062], [0.999, 1.764, 8.264], [4.571, 5.811, 10.988], [2.16, 6.698, 7.091], [0.898, 7.508, 9.308], [6.766, 2.882, 11.461], [4.944, 6.432, 6.628], [1.363, 0.512, 5.61], [7.834, 2.512, 9.045], [9.066, 10.228, 13.052], [7.773, 0.113, 7.855], [3.206, 0.469, 9.389], [8.379, 9.39, 5.684], [10.161, 1.445, 14.807], [7.14, 9.61, 6.742], [4.124, 10.233, 6.491], [3.674, 7.267, 7.263], [2.166, 1.685, 14.187], [10.28, 2.947, 6.091], [1.196, 6.521, 12.591], [7.993, 9.349, 13.877], [1.205, 8.654, 10.407], [8.115, 2.529, 10.649], [0.304, 3.582, 13.353], [0.056, 8.493, 7.148], [9.87, 8.713, 5.695], [4.616, 0.476, 12.11], [10.406, 9.562, 10.792], [1.641, 7.848, 11.752], [2.536, 5.552, 12.685], [8.562, 5.006, 13.35], [0.447, 1.242, 12.219], [9.252, 5.818, 6.144], [8.962, 2.128, 6.629], [6.0, 7.936, 10.538], [0.671, 2.039, 13.625], [9.746, 4.379, 5.5], [3.961, 7.389, 8.858], [6.796, 8.162, 7.405], [7.65, 5.815, 6.55], [4.055, 0.388, 7.985], [0.745, 3.134, 7.407], [2.364, 9.64, 9.807], [4.764, 6.177, 22.461], [4.474, 0.245, 15.902], [4.539, -0.248, 17.985], [6.614, 5.366, 19.643], [4.763, 2.293, 23.934], [6.492, 8.65, 20.173], [3.014, 3.589, 23.564], [1.268, -0.079, 18.433], [1.264, 2.294, 23.937], [6.515, 8.84, 23.562], [10.014, -0.19, 22.176], [6.514, 2.339, 21.98], [8.543, 8.987, 19.801], [4.766, 7.545, 23.932], [4.764, 9.985, 23.986], [1.048, 8.859, 19.811], [3.012, 2.338, 21.979], [1.45, 5.145, 18.534], [3.014, 8.84, 23.562], [5.137, 5.632, 17.14], [6.512, 3.589, 23.564], [9.783, 2.712, 19.778], [4.562, 9.081, 19.927], [1.373, 1.075, 20.303], [3.014, -0.189, 22.172], [7.916, 3.592, 19.755], [8.262, 6.175, 22.462], [10.017, 7.59, 21.976], [10.171, 9.519, 17.354], [8.278, 1.149, 20.258], [10.014, 8.837, 23.563], [2.844, 9.08, 18.127], [3.015, 5.062, 22.175], [7.701, 5.451, 17.707], [4.671, 1.357, 20.396], [1.263, 6.175, 22.46], [6.468, -0.143, 18.958], [9.009, 8.852, 15.046], [2.89, 3.709, 18.142], [8.264, 7.544, 23.933], [8.263, 9.986, 23.991], [6.446, 2.012, 19.699], [3.024, 1.071, 18.355], [10.063, 1.25, 18.454], [10.015, 2.337, 21.982], [8.483, -0.145, 18.197], [9.966, 7.574, 19.897], [2.84, 2.386, 19.862], [4.975, 8.236, 16.9], [4.765, 0.926, 22.462], [3.015, 7.588, 21.977], [1.264, 4.735, 23.987], [4.763, 4.735, 23.989], [4.706, 3.713, 17.307], [1.264, 0.925, 22.464], [8.265, 2.295, 23.937], [7.644, 8.693, 17.164], [5.393, 3.767, 19.289], [8.26, 4.735, 23.99], [6.512, 5.061, 22.174], [1.264, 6.343, 20.295], [6.517, 7.59, 21.976], [1.263, 7.544, 23.931], [6.516, -0.187, 22.174], [1.265, 9.985, 23.99], [2.946, 7.836, 19.818], [10.013, 3.589, 23.566], [4.87, 6.268, 20.449], [10.146, 6.506, 18.185], [8.339, 6.279, 20.427], [8.266, 0.927, 22.465], [10.012, 5.062, 22.176], [10.069, 4.058, 18.039], [2.987, 6.507, 18.371], [6.631, 7.209, 16.839], [4.345, 5.818, 12.912], [7.145, 2.36, 14.123], [3.387, 6.99, 16.346], [1.581, 0.224, 16.346], [6.506, 7.25, 18.879], [7.801, 1.046, 16.676], [1.092, 9.652, 14.132], [3.557, 10.173, 13.041], [7.482, 8.203, 12.851], [8.41, 5.715, 14.661], [5.902, 10.023, 11.996], [6.319, 1.341, 15.549], [-0.12, 10.159, 15.382], [6.779, 10.197, 14.559], [2.836, -0.073, 14.781], [5.597, 1.794, 17.755], [3.982, 6.076, 14.875], [5.135, 2.878, 15.579], [0.553, 6.004, 15.366], [9.576, 5.518, 15.804], [1.161, 3.647, 19.983], [2.88, 8.489, 15.431]]}, "run_times": ["melt and quench of 2 cells with the learned potential PET-MAD, 64 runs (169 atoms): 3,645 to 6,798 s each on 4 vCPUs (AMD EPYC).", "r²SCAN relaxation, 128 runs (169 atoms): 113 to 1,267 s each on 16 vCPUs (AMD EPYC, Intel Xeon).", "HSE06 single point, 4 runs (169 atoms): 490 to 841 s each on 16 vCPUs (AMD EPYC, Intel Xeon)."]}